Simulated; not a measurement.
{"defect": "interstitial O", "place": "0.5 Å into the Si from interface 2, Si(001) under Si₄O₅N₂", "stack": "Si₄O₅N₂ on Si(001)", "series": ["interstitial O in a stack of Si₄O₅N₂ on Si(001), by its depth at interface 2, Si(001) under Si₄O₅N₂"], "model": "The clean cell has 236 atoms and is 11.5 × 11.5 Å in the plane. It repeats 18 Å of Si and 11 Å of amorphous Si₄O₅N₂, with no vacuum. In the plane the Si has r²SCAN's lattice constant (a = 5.444 Å). The film is one small, fully bonded network of about 2.4 g/cm³, which stands in for the glass. The channel's atoms with one, two and three bonds to O or N number 4, 4 and 1 at interface 1, and 4, 5 and 3 at interface 2. The cell is one of 48 networks that were annealed by switching bonds under a model of springs, with six H atoms on chosen sorts of site. The learned potential PET-MAD relaxed the lowest, and r²SCAN chose among eight for a low energy, a clean gap, a small field in the channel and a usual density. The cell was aged until 47 anneals and pushes with PET-MAD proposed nothing that r²SCAN put 0.01 eV lower. r²SCAN then relaxed its atoms and its period. A real interface has many local structures, and this is only one.", "method": "Plane-wave PAW DFT in our DFT code, with waves that fade out about a cutoff of 510 eV and end at 561, the one k-point (¼, ¼, ¼) and 0.01 eV of Gaussian smearing. The meta-GGA r²SCAN and the screened hybrid HSE06 each relaxed all the atoms, at a fixed lattice. The learned potential PET-MAD, which knows no charge, relaxed 78 starts near this site and proposed 20 forms. Rough neutral single points, and then the relaxed states' orbitals, suggested which charges could be stable with the Fermi level between about -1.6 and 2.7 eV on HSE06's scale below. No charge past ±4 was tried, nor past ±2 in a cell that differs from the clean one only by an O atom or an added H. r²SCAN relaxed the likeliest forms, and some that were built by rule, with the charge +1 or 0. In each charge that it held, it also relaxed any new form among the lowest two that another learned potential found from those forms and 32 or more distortions. That search had two rounds, whose starts and forms are counted together, repeats included. The second had more and other distortions, and handed up to twice as many forms to r²SCAN. HSE06 relaxed the lowest of them and further starts, with the charge +1 or 0. Each charge's lowest state was then solved again, in every functional, with a free spin and a search for lower electronic states. A charge counts only if it stays at the defect. Its periodic images are removed by this study's own solution of Komsa and Pasquarello's model, with a Gaussian charge and a fitted dipole between layers of calculated permittivity, lined up at the far atoms. As a check, HSE06 relaxed each state again in a cell of twice the area, without that search. A layer's band edges are calculated apart, in the same functional on a k-mesh, and lined up by the potential at its inner atoms. They are the bulk material's, and lack a thin layer's confinement, though a monolayer's are those of the lone sheet. A crystal's have r²SCAN's shift from spin–orbit coupling, which nothing else has, and a glass's lie in the tails of its bands. No energy has vibrations or temperature.", "known_errors": "Against 10 measured levels of dangling bonds at Si and SiC under SiO₂, HSE06 was 0.58 eV off on average (28% of the gap). That failed our check, as it did no better between like cases than predicting no change. On Si its +1/0 levels were on average 0.31 eV too low (28%), and its 0/−1 levels 0.13 eV too high (12%). On SiC those of a C adatom over a second-layer C, which may not be the measured centre, were 2.01 eV too high (62%). Against 46 measured levels of main-group defects in bulk crystals, placed in the middle of such stacks' channels, HSE06 gave a value for 43, and was 0.13 eV off on average (7% of the gap). That missed our marks, but beat predicting no change between like cases. Against 24 measured levels of transition metals placed likewise, HSE06 was 0.18 eV off on average (13% of the gap). That passed our check. Against 9 measured levels in insulators, which are less surely assigned, HSE06 gave a value for 7, and was 0.54 eV off on average (8% of the insulator's calculated gap), mostly too low. That missed our marks, but beat predicting no change between like cases. Against 36 measured valence offsets at insulators, HSE06 was 0.73 eV off on average (36% of their size), mostly too low. That missed our marks, but beat predicting no change between like cases. HSE06's isotropic hyperfine couplings were a median of 22% from 9 measured ones. That missed our marks, but beat predicting no change between like cases. A 4×4 k-mesh moved r²SCAN's formation energies of seven defects by up to 0.03 eV (about 1%) in a stack on Si that is 12 Å wide, and a Si vacancy's by 0.18 eV (about 5%) in one of 11 Å. The search for forms had one round unless the method says two, and it can miss a lower one, above all in a glass. After one round, a harder search put some charge over 0.1 eV lower in r²SCAN in 18 of 70 random defects, by 0.55 eV on average (19% of those formation energies) and up to 1.3. After two, a third round did so in 8 of 50 others, by 0.47 eV on average (23% of those formation energies) and up to 1.0. A state with fewer than two unpaired electrons had our DFT code's light search for lower electronic states, and its standard one lowered none of 180 such states. In 139 defects, VASP's r²SCAN levels on the same structures differed by 0.02 eV on average (0.8% of the first layer's HSE06 gap).", "notes": ["None of the other charges that were tried gave HSE06 a deep level in that range. This cell can't show a shallow level."], "conventions": "Edges, levels and orbitals count from each functional's own valence edge of Si, where that layer comes nearest to the defect. A formation energy has the Fermi level there, and exchanges atoms with O₂ molecules. Atoms keep their numbers in the clean stack. The near atoms' places count from the defect's centre, with z across the layers. Each is at its periodic image nearest that, so a bond may cross the cell's edge. An IAO charge is an atom's charge in our DFT code's intrinsic atomic orbitals.", "band_edges_eV": {"HSE06": {"Si": {"valence": 0.0, "conduction": 1.13}, "amorphous Si₄O₅N₂": {"valence": -2.21, "conduction": 3.79}}, "HISS": {"Si": {"valence": 0.0, "conduction": 1.41}, "amorphous Si₄O₅N₂": {"valence": -2.55, "conduction": 4.32}}, "TASK": {"Si": {"valence": 0.0, "conduction": 1.0}, "amorphous Si₄O₅N₂": {"valence": -2.14, "conduction": 4.49}}, "r²SCAN": {"Si": {"valence": 0.0, "conduction": 0.76}, "amorphous Si₄O₅N₂": {"valence": -1.81, "conduction": 3.23}}, "G₀W₀ from HSE06, in the bulk crystal, on HSE06's scale, with no like correction to the defect's levels": {"known_error": "G₀W₀'s edges aren't shown to be better than the hybrids'. It has no vertex terms or vibrations, its gap of Si is 1.41 eV, or 26% over the 1.12 measured at room temperature, and a start from r²SCAN made seven crystals' gaps 6 to 15% narrower.", "Si": {"valence": -0.55, "conduction": 0.86}}}, "lowest held charges as the Fermi level rises through the gap of Si": {"HSE06": ["0"], "HISS": ["0"], "TASK": ["0"], "r²SCAN": ["0"]}, "charge_states": [{"charge": "0", "formation_energy_eV": {"HSE06": -4.26, "HISS": -4.57, "r²SCAN": -4.45}, "in_HSE06": {"net_spin_moment_mu_B": 0, "atoms": [{"atom": "O237", "bonds_angstrom": {"Si162": 1.591, "Si8": 1.653}, "bond_angles_degrees": [120.0], "iao_charge": -0.9}, {"atom": "Si8", "bonds_angstrom": {"O233": 1.644, "O237": 1.653, "Si17": 2.28, "Si16": 2.324}, "bond_angles_degrees": [93.2, 106.4, 107.1, 107.9, 110.3, 130.5], "iao_charge": 1.02, "iao_charge_in_the_clean_stack": 0.49}, {"atom": "Si162", "bonds_angstrom": {"O237": 1.591, "O221": 1.593, "O234": 1.625, "N123": 1.704}, "bond_angles_degrees": [104.7, 105.7, 107.1, 111.0, 113.6, 114.7], "iao_charge": 1.72, "iao_charge_in_the_clean_stack": 1.29}], "new_bonds_angstrom": {"Si8–O237": 1.65, "Si162–O237": 1.59}, "broken_bonds_angstrom": {"Si8–Si162": 2.81}, "largest_move_of_a_host_atom_angstrom": {"within 5 Å": 0.28, "beyond": 0.21}, "included_correction_for_periodic_images_eV": 0.0, "near_atoms_angstrom": {"O237": [0.0, 0.0, 0.0], "Si162": [-0.14, 0.11, -1.58], "Si8": [1.47, 0.24, 0.72], "O234": [-0.16, 1.7, -1.88], "O221": [-1.44, -0.61, -2.16], "O233": [2.68, 0.11, -0.39], "N123": [1.17, -0.54, -2.45], "Si17": [1.39, -1.76, 1.82], "O120": [-2.66, 0.88, 1.41], "O121": [-2.94, -1.15, 0.09], "Si16": [1.52, 2.41, 1.54], "O193": [-0.2, -3.21, -0.83], "Si26": [-0.66, -1.61, 2.92], "Si172": [2.77, -0.18, -1.98], "Si7": [1.16, -3.35, 0.07], "Si3": [-3.56, 0.35, 0.16], "Si14": [-2.6, -1.94, 1.53]}}, "change of HSE06's formation energy in a cell of twice the area, eV": 0.01, "higher_forms_without_the_electronic_search": {"r²SCAN": [{"eV_higher": 0.39, "net_spin_moment_mu_B": 0, "new_bonds_angstrom": {"Si7–O237": 1.6, "Si18–O237": 1.64}, "broken_bonds_angstrom": {"Si7–Si18": 3.12}}, {"eV_higher": 0.71, "net_spin_moment_mu_B": 0, "new_bonds_angstrom": {"Si7–O237": 1.6, "Si17–O237": 1.65}, "broken_bonds_angstrom": {"Si7–Si17": 3.09}}, {"eV_higher": 0.94, "net_spin_moment_mu_B": 0, "new_bonds_angstrom": {"Si7–O237": 1.63, "Si17–O193": 1.64, "Si156–O237": 1.61}, "broken_bonds_angstrom": {"Si7–Si17": 3.09, "Si156–O193": 3.58}}]}}], "charges_tried_and_not_held": {"HSE06": {"+1": "a hole lay in the stack's own filled states, wholly or in part"}, "r²SCAN": {"+1": "a hole lay in the stack's own filled states, wholly or in part"}}, "agreement_of_the_functionals": {"formation_energies_of_one_sign": "1 of 1"}, "run_times": ["r²SCAN relaxation in our DFT code, 6 runs (236 to 237 atoms): 60 to 284 s each on 16 vCPUs (AMD EPYC, Intel Xeon, Intel Xeon 6975P-C).", "search of the defect's forms with the learned potential PET-MAD, 2 runs (237 atoms): 302 to 441 s each on 16 vCPUs (AMD EPYC).", "r²SCAN single point with a search for lower states in our DFT code (236 atoms): 93 s on 16 vCPUs (AMD EPYC).", "r²SCAN rough single points on the proposed forms in our DFT code, 4 runs (237 atoms): 38 to 142 s each on 16 vCPUs (AMD EPYC, AMD EPYC 9755, Intel Xeon, Intel Xeon 6975P-C).", "relaxations with a learned potential, and not DFT, 2 runs (237 atoms): 7 s each on one shared H100.", "r²SCAN single point with a search for lower states in our DFT code (237 atoms): 10 s on one H100.", "r²SCAN relaxation in our DFT code, 4 runs (236 to 237 atoms): 12 to 20 s each on one H100.", "HSE06 relaxation in our DFT code (236 atoms): 245 s on 16 vCPUs (AMD EPYC).", "HSE06 single point with a search for lower states in our DFT code (236 atoms): 29 s on one H200.", "HSE06 relaxation in our DFT code, 3 runs (237 to 473 atoms): 14 to 44 s each on one H100.", "HSE06 single point with a search for lower states in our DFT code (237 atoms): 30 s on one H100.", "HISS single point with a search for lower states in our DFT code (237 atoms): 71 s on one H100.", "HISS single point with a search for lower states in our DFT code (236 atoms): 48 s on one H200.", "TASK single point with a search for lower states in our DFT code (237 atoms): 13 s on one H100.", "TASK single point with a search for lower states in our DFT code (236 atoms): 90 s on 16 vCPUs (AMD EPYC).", "HSE06 relaxation in our DFT code (472 atoms): 36 s on one H200."]}